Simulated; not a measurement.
{"material": "perovskite SrZrO₃ with 2 Gd for Sr and 1 Sr vacancy in 8 formula units, in the lowest arrangement found, stress-free", "wanted": "its permittivity, soft modes and gap, as a capacitor's dielectric", "series": ["perovskite SrMO₃ with 2 Gd for Sr and 1 Sr vacancy in 8 formula units, in the lowest arrangement found, stress-free: M changes", "perovskite SrZrO₃ with 2 M for Sr and 1 Sr vacancy in 8 formula units, in the lowest arrangement found, stress-free: M changes", "perovskite AZrO₃ with 2 Gd for A and 1 A vacancy in 8 formula units, in the lowest arrangement found, stress-free: A changes"], "method": "Plane-wave PAW DFT in VASP 6.6.1 (a patched build, r10), at 0 K and without spin, in a neutral periodic cell, Sr₅Gd₂Zr₈O₂₄. It has a cutoff of 600 eV, mostly the GW potentials, a correction for Pulay stress, and 8 k-points, moved a quarter of a step off Γ. The 4f shell of Gd is held in the core. The learned potential PET-MAD relaxed all 6 distinct arrangements of the added and missing atoms. It then searched for distortions from 190 shaken starts, and PBEsol relaxed its lowest 6 minima and went on from the lowest. The arrangements had two searches, of which the second and longer favoured symmetric ones, and replaced the first only if PBEsol put it 3 meV per formula unit lower. As the cell repeats, its added Gd atoms form endless rows of sites under 4 Å apart. Each functional relaxed the atoms and the lattice itself, and went on downhill wherever a vibration at Γ was unstable, alone or with a strain, whose stiffness was taken from the learned potential. So only distortions with this cell's period were tried. Force constants are by central differences: along all 114 directions in PBEsol, and along the soft and polar ones (21 in r²SCAN+rVV10 and 20 in the LDA) in the others, with PBEsol's between the rest. Optical permittivities and Born charges are by perturbation theory, which VASP doesn't have for meta-GGAs. So each permittivity that is labelled r²SCAN+rVV10 has that functional's structure and forces, but PBEsol's optical part and Born charges on that structure. For fields of 1 MV/cm, the atoms are relaxed at fixed strain under the field's forces on their zero-field Born charges, with the symmetry that the field leaves. Gaps are on a finer mesh through Γ. A hybrid's is for the r²SCAN+rVV10 structure, as PBEsol's gap there plus the hybrid's change from it on a coarse mesh. The dielectric-dependent hybrid is PBE0 with its share of exact exchange set to 1 over PBEsol's mean optical permittivity there.", "definitions": "Permittivities are relative and at fixed strain, for one domain with classical ions at 0 K, and have no part from moving walls, hopping defects or carriers. a, b and c are the conventional axes of the ideal perovskite structure, as this cell deforms them. Where it shears them, values along a, b and c are along the three perpendicular directions that lie nearest to them. A mean is a third of the trace. A numerical range is for every force constant being 0.1 eV/Å² stiffer or softer, and a permittivity is given as over a value where a direction that carries a dipole is too flat to resolve. The permittivity between two fields is the change in electric displacement over the change in field, each applied to the relaxed cell. An axis's soft mode is the lowest transverse vibration that gives at least a tenth of the ions' permittivity along it, or else the one that gives most. Where several give about a tenth, a slight change in the forces can change which that is. A negative frequency is an imaginary one. A polar distortion is one that allows a polarisation which the ions on their ideal sites wouldn't, and may be only a dopant's off-centring. Shifts are from the nearest ideal sites, less the anions' mean shift. Their polarisation has no part from the electrons, and includes that of the atoms that move around a dopant or vacancy, which isn't ferroelectricity. Space groups hold within 0.012 Å, and coordinations are Hoppe's effective ones. A cell's framework is the bonds of the cations on Zr's sites, up to 1.3 times each one's mean length. The cell counts as its phase while it keeps most of the ideal framework's bonds, gains few others, and keeps roughly its shape, so it may be tilted, distorted, or rebuilt around a dopant.", "known_errors": ["Against measurements, where the first method is judged by marks that were set beforehand. In these checks alone, a cell with any polar distortion counts as having a 1/ε of 0, since none of the measured crystals is ferroelectric.", "1/ε of zirconates, hafnates, scandates and like perovskites at room temperature, in r²SCAN+rVV10, PBEsol and the LDA: 22 values are off by a mean 10%, 13% and 11%, or with signs −2.5%, −8% and −2.3% (mark 20%). That passes.", "1/ε between undoped oxides or their axes, in r²SCAN+rVV10, PBEsol and the LDA: 20 changes are off by 23%, 24% and 26% of their mean size (mark 50%); the sign is right in 20, 20 and 20 of 20 (mark 80%). That passes. Scored again afterwards, with each polar cell's own permittivity: 20 changes are off by 24%, 26% and 26% of their mean size; the sign is right in 20, 19 and 20 of 20.", "1/ε with doping or alloying, in rutile, perovskites and MgO, where Al in rutile has only a sign, in r²SCAN+rVV10, PBEsol and the LDA: 7 changes are off by 132%, 122% and 136% of their mean size (mark 50%); the sign is right in 8, 5 and 7 of 10 (mark 80%). That misses. Scored again afterwards, with each polar cell's own permittivity: 7 changes are off by 62%, 72% and 63% of their mean size; the sign is right in 8, 6 and 7 of 10.", "The permittivity in a field has no check against measurements for such oxides.", "Undoped oxides' soft modes at room temperature, in r²SCAN+rVV10, PBEsol and the LDA: 11 values are off by a mean 17%, 27% and 15%, or with signs −14%, −27% and −9% (mark 15%). That misses.", "Undoped oxides' lattice constants at room temperature, in r²SCAN+rVV10, PBEsol and the LDA: 12 values are off by a mean 0.2%, 0.3% and 1.2%, or with signs −0.2%, −0.3% and −1.2% (mark 0.5%). That passes.", "Undoped oxides' optical permittivity, which for the first method is PBEsol's on its structure, in r²SCAN+rVV10, PBEsol and the LDA: 7 values are off by a mean 15%, 16% and 15%, or with signs 15%, 16% and 15% (mark 10%). That misses.", "Undoped oxides' gaps, mostly optical ones, in HSE06, the dielectric-dependent hybrid, r²SCAN+rVV10, PBEsol and the LDA: 18 values are off by a mean 8%, 6%, 29%, 42% and 40%, or with signs −2.6%, 3.0%, −29%, −42% and −40% (mark 10%); 11 changes are off by 38%, 20%, 38%, 48% and 43% of their mean size (mark 50%); the sign is right in 10, 11, 10, 9 and 10 of 11 (mark 80%). That passes.", "A ferroelectric cell's permittivity is that of one frozen domain. So a dopant or strain that makes it more polar can lower it here, and yet raise it at room temperature, by bringing the Curie point nearer. No such permittivity has a check against measurements.", "A finer k-mesh moved a soft mode's force constant by up to 0.1 eV/Å² in rutile, anatase and SrTiO₃, which is about 3% of a permittivity of 100, and 30% of one of 1,000. Equivalent axes can differ by as much. Four cases were repeated whole on finer meshes, which moved their gaps by under 1%.", "In the first 63 repeats in Quantum ESPRESSO, with other potentials, PBEsol's 1/ε differed by a median 3%. Soft crystals differed more: KTaO₃'s permittivity was about 330 here and 2,500 there, and BaO's 109 and 75.", "A doped cell is one arrangement, and not an average over them. So the arrangement, and the cell's shape, can decide the sign of a change, and of a trend with the share.", "The learned potential slightly favours polar forms. Of the first 135 cells that were searched again from another seed, two ended lower, by 1 and 4 meV per formula unit. "], "doubts": ["Some of these results are doubtful; see the notes after them."], "static_permittivity_along_a_b_c": {"r²SCAN+rVV10": [27.8, 31.6, 26.5], "LDA": [26.7, 29.2, 24.8]}, "mean_static_permittivity": {"r²SCAN+rVV10": 28.6, "LDA": 26.9}, "optical_permittivity_along_a_b_c": {"LDA": [4.66, 4.62, 4.76]}, "its_share_of_the_ions'_permittivity": {"r²SCAN+rVV10": [0.37, 0.2, 0.13], "LDA": [0.12, 0.2, 0.1]}, "gap_eV": {"r²SCAN+rVV10": 4.37, "LDA": 3.83, "HSE06": 5.45, "dielectric-dependent hybrid": 5.86}, "dielectric-dependent_hybrid's_share_of_exact_exchange": 0.213, "space_group": {"r²SCAN+rVV10": "Pm, with a polar distortion", "PBEsol": "Pm, with a polar distortion", "LDA": "Pm, with a polar distortion"}, "a_b_c_A": {"r²SCAN+rVV10": [4.069, 4.043, 4.08], "LDA": [4.027, 4.0, 4.039]}, "angles_deg": {"r²SCAN+rVV10": [89.0, 90.0, 90.0], "LDA": [88.8, 90.0, 90.0]}, "volume_per_formula_unit_A3": {"r²SCAN+rVV10": 67.12, "LDA": 65.05}, "mean_polar_shift_of_Zr_along_a_b_c_A": {"r²SCAN+rVV10": [0.0, 0.036, 0.041], "LDA": [0.0, 0.039, 0.04]}, "polarisation_of_the_ions'_shifts_by_formal_charges_uC_per_cm2": {"r²SCAN+rVV10": 12.3, "LDA": 13.2}, "mean_angle_at_the_anions_that_join_octahedra_deg": {"r²SCAN+rVV10": 151.8, "LDA": 151.1}, "what_explains_them_in_r²SCAN+rVV10": {"by_element": {"Sr": {"mean_bond_A": 2.618, "shortest_bond_A": 2.427, "coordination": 7.3, "largest_shift_A": 0.28}, "Gd": {"mean_bond_A": 2.454, "shortest_bond_A": 2.313, "coordination": 7.7, "largest_shift_A": 0.39}, "Zr": {"mean_bond_A": 2.096, "shortest_bond_A": 2.025, "coordination": 5.9, "largest_shift_A": 0.1}, "O": {"largest_shift_A": 0.67}}, "framework's_bonds": {"ideal": 48, "lost": 0, "new": 0}, "valence_edge": {"over_the_mean_potential_at_the_oxygen_cores_eV": 121.62, "elements'_shares": {"O": 0.95}}, "conduction_edge": {"over_the_mean_potential_at_the_oxygen_cores_eV": 125.99, "elements'_shares": {"Zr": 0.81, "O": 0.09, "Sr": 0.08}}}, "changes": {"from": "perovskite SrZrO₃, stress-free", "1000 over the mean static permittivity": {"r²SCAN+rVV10": 5.8, "LDA": 6.7, "methods_agree_on_the_sign": "yes"}, "the permittivity between fields of ±1 MV/cm along the most polarisable axis": {"r²SCAN+rVV10": -4.3, "LDA": -6.0, "methods_agree_on_the_sign": "yes"}, "the gap, in eV": {"r²SCAN+rVV10": 0.07, "LDA": 0.03, "HSE06": 0.1, "dielectric-dependent hybrid": 0.09, "methods_agree_on_the_sign": "yes"}}, "r²SCAN+rVV10_structure": {"cell_A": [[8.138, 0.0, 0.0], [0.0, 8.086, 0.073], [0.0, 0.073, 8.16]], "fractional_positions": {"Sr": "0.0000 0.0110 0.0153; 0.0000 0.5182 0.0248; 0.5000 0.9822 0.9890; 0.5000 0.0003 0.4796; 0.5000 0.4752 0.4879", "Gd": "0.0000 0.0269 0.5321; 0.0000 0.5380 0.5231", "Zr": "0.2491 0.2495 0.2498; 0.2509 0.2579 0.7530; 0.2515 0.7498 0.2523; 0.2527 0.7494 0.7533; 0.7509 0.2495 0.2498; 0.7491 0.2579 0.7530; 0.7485 0.7498 0.2523; 0.7473 0.7494 0.7533", "O": "0.1959 0.2761 0.9984; 0.0000 0.1767 0.2879; 0.2950 0.9980 0.2107; 0.2675 0.1956 0.5004; 0.0000 0.2893 0.6807; 0.1906 0.0019 0.7719; 0.2723 0.7259 0.9999; 0.0000 0.7730 0.2083; 0.1942 0.4969 0.3052; 0.1834 0.7963 0.4996; 0.0000 0.6886 0.7710; 0.2662 0.5037 0.6793; 0.8041 0.2761 0.9984; 0.5000 0.2826 0.2502; 0.7050 0.9980 0.2107; 0.7325 0.1956 0.5004; 0.5000 0.2108 0.7684; 0.8094 0.0019 0.7719; 0.7277 0.7259 0.9999; 0.5000 0.7240 0.3170; 0.8058 0.4969 0.3052; 0.8166 0.7963 0.4996; 0.5000 0.8015 0.7172; 0.7338 0.5037 0.6793"}}, "notes_on_the_results": {"doubts": ["In PBEsol the cell is polar, so its permittivity may be a frozen ferroelectric's, and far from that at room temperature."]}, "run_times": ["a search with the learned potential PET-MAD (39 atoms): 209 s on 16 vCPUs (AMD EPYC).", "a search with the learned potential PET-MAD (39 atoms): 442 s on 32 vCPUs (AMD EPYC).", "PBEsol relaxation in VASP, 7 runs (39 atoms): 222 to 738 s each on 32 vCPUs (AMD EPYC, Intel Xeon).", "PBEsol forces on displaced atoms in VASP, 8 runs (39 atoms): 1,084 to 1,619 s each on 32 vCPUs (AMD EPYC, Intel Xeon).", "r²SCAN+rVV10 relaxation in VASP (39 atoms): 1,124 s on 32 vCPUs (AMD EPYC).", "PBEsol permittivity and Born charges by perturbation theory in VASP, 2 runs (39 atoms): 1,203 to 1,461 s each on 32 vCPUs (AMD EPYC).", "r²SCAN+rVV10 forces on displaced atoms in VASP, 6 runs (39 atoms): 624 to 1,359 s each on 32 vCPUs (AMD EPYC, Intel Xeon).", "r²SCAN+rVV10 relaxation under constant forces in VASP, 3 runs (39 atoms): 689 to 1,548 s each on 32 vCPUs (AMD EPYC).", "r²SCAN+rVV10 levels on a fine mesh in VASP (39 atoms): 677 s on 32 vCPUs (Intel Xeon).", "PBEsol relaxation under constant forces in VASP, 2 runs (39 atoms): 292 to 382 s each on 32 vCPUs (AMD EPYC).", "PBEsol levels on a fine mesh in VASP, 2 runs (39 atoms): 578 to 647 s each on 32 vCPUs (AMD EPYC).", "LDA relaxation in VASP (39 atoms): 629 s on 32 vCPUs (AMD EPYC).", "LDA forces on displaced atoms in VASP, 4 runs (39 atoms): 243 to 1,320 s each on 32 vCPUs (AMD EPYC).", "LDA permittivity and Born charges by perturbation theory in VASP (39 atoms): 1,492 s on 32 vCPUs (AMD EPYC).", "LDA relaxation under constant forces in VASP, 2 runs (39 atoms): 246 to 286 s each on 32 vCPUs (AMD EPYC).", "LDA levels on a fine mesh in VASP (39 atoms): 528 s on 32 vCPUs (AMD EPYC).", "HSE06 single point in VASP (39 atoms): 1,282 s on 32 vCPUs (AMD EPYC).", "dielectric-dependent hybrid single point in VASP (39 atoms): 1,282 s on 32 vCPUs (AMD EPYC)."]}